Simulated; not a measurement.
{"formula": "Ca2NiZn", "space_group": "P2_1/m", "property": "orbital make-up of the electronic states", "method": {"name": "r²SCAN, with Löwdin's projections of the states", "program": "our DFT code", "known_error": "In our tests on 61 crystals, our DFT code and VASP agreed within 0.05 eV on a centre and 1 point on a share nine times in ten, but another choice of orbitals often changes a share by 10 to 60% of itself, and typically moves a centre by 0.1 eV, or by 0.3 for an early metal's d and 0.7 for a metal's p."}, "notes": ["Our DFT code projects the states on free atoms' orbitals, made orthogonal by Löwdin's method, and our own script averages over energy, so counts and shares are approximate.", "A shell's centre is the mean energy of the middle 80% of its filled states, over all its element's atoms, and its marks are the means around their 10% and 90% points. Its count includes its share of the bonds, so a formally empty shell has one too.", "In our tests against measurement (in arXiv:1505.05245 and arXiv:2007.11150), r²SCAN put the d states of Zn and Cd 1.6 to 3.2 eV too high.", "Energies are from the Fermi level, and states are counted down to −12 eV, or −17 for Zn 3d. A shell may have gaps between its marks, so its centre is a mean and needn't be a level. Weight in a distant band can pull a mark far out, and the centre too.", "Densities of states are of both spins, and are converged to about 5%, except beside narrow peaks and in dips. Those at the Fermi level are averaged over about 0.1 eV, so beside a steep edge they take in its tail.", "The empty d shell of Ca is projected on for the shares, and not for the counts.", "The d shell of Ca is wide enough to take in part of the neighbours' states, so its weight at the Fermi level can be too high."], "caution": "Some of these results are doubtful; see the notes after them.", "structure": {"cell": {"a": 5.825, "b": 4.16, "c": 8.319, "beta": 109.05}, "sites": [["Ca", "2e", 0.2013, 0.25, 0.4229], ["Ca", "2e", 0.7243, 0.25, 0.9347], ["Ni", "2e", 0.1778, 0.25, 0.7759], ["Zn", "2e", 0.6573, 0.25, 0.2785]], "relaxed_in": "r²SCAN", "starting_structure": "a calculated one from the Alexandria database"}, "values": {"filled_shells": {"Ni 3d": {"electrons_per_atom": 9.2, "centre_eV": -1.48, "lower_mark_eV": -2.0, "upper_mark_eV": -1.0}, "Zn 3d": {"electrons_per_atom": 10.0, "centre_eV": -7.41, "lower_mark_eV": -7.5, "upper_mark_eV": -7.4}}, "states_at_the_fermi_level_per_eV_per_atom": 0.57, "mean_states_per_eV_per_atom_in_ranges_from_the_fermi_level": {"−1.5 to 0 eV": 1.26, "−0.3 to 0 eV": 0.52, "0 to 0.3 eV": 0.65, "0 to 1.5 eV": 0.82}, "shares_at_the_fermi_level_percent": {"Ca 3d": 39, "Ni 3d": 17, "the rest": 44}, "states_at_the_fermi_level_per_eV_per_atom_of_its_element": {"Ca 3d": 0.44, "Ni 3d": 0.4, "Zn 3d": 0.008}}, "ground_state": {"method": "r²SCAN", "program": "our DFT code", "energy_above_hull_meV_per_atom": 17, "magnetic_order": "none"}, "notes_on_the_results": {"notes": ["Within 1.5 eV of the Fermi level the density of states, per eV and atom and averaged over about 0.1 eV, is highest (4.67) at −1.40 eV. It stays above half of that from −1.63 to −1.27 eV, which reaches beyond those 1.5 eV. Within 1.5 eV of the Fermi level it is lowest (0.38) at −0.40 eV.", "The rest of the states lies in shells that aren't named, such as most elements' outer s, or in no orbital, as between the atoms. At the Fermi level it is so large that the named shells are a poor description. Most metals' empty p shells aren't projected on, so their neighbours' counts and shares take in part of that weight."]}, "run_times": {"this_property": ["Our DFT code, r²SCAN single point with density of states, 2 runs (8 atoms, 315 k-points, 1,728-point k-mesh for the density of states): 34 to 36 s each on 16 vCPUs (AMD EPYC).", "Of these, the runs added for the analysis of the shells (methods run: r²SCAN) used 9.1 vCPU-minutes.", "Of these, the runs added for the analysis of the Fermi level (methods run: r²SCAN) used 9.6 vCPU-minutes.", "A calculation may also rest on runs that weren't added for it."]}}